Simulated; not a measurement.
{"formula": "C21H14IN", "space_group": "P-1", "property": "relaxed structure and formation energy", "method": {"name": "r²SCAN+rVV10", "program": "dft", "known_error": "On molecular and organic crystals with hydrogen in our tests, none with a Hubbard U, it put 14 formation energies 0.1 eV per atom below their measured enthalpies, and made volumes 5% too small, on average. Its competing phases and elements may have used any of our builds. Put on one zero, their energies agreed within 0.13 meV per atom in nine of ten, but about one magnetic run in fifty ended in another state."}, "notes": ["The values with spin–orbit coupling rest on a further run, with no atom moved. All the others leave it out.", "The hull is built from a list of measured and predicted phases of these elements, in the same method. Most of those were relaxed by a learned potential and then loosely by DFT, which in a few left the potential's cell as it was.", "The formation energy leaves out zero-point energy, which matters with so much hydrogen.", "The cohesive energy is relative to free atoms, and not to free molecules.", "An organic compound can lie far above the hull and still keep, since its bonds change only over high barriers.", "The groups are judged by their atoms' distances, and leave out bonds to metals.", "A label such as C1 counts that element's sites, in the structure's order.", "The formation energy is relative to graphite, H₂ molecules, N₂ molecules and solid I₂.", "Our list of phases has no other structure of this formula, so none was compared.", "In a crystal of molecules, the gap in r²SCAN+rVV10 was typically 35 to 45% narrower than by G₀W₀ in our tests."], "structure": {"cell": {"a": 9.448, "b": 9.575, "c": 9.888, "alpha": 63.33, "beta": 83.86, "gamma": 80.84}, "sites": [["C", "2i", 0.0313, 0.4804, 0.2198], ["C", "2i", 0.0468, 0.3355, 0.2083], ["C", "2i", 0.0902, 0.4791, 0.7096], ["C", "2i", 0.1074, 0.184, 0.8443], ["C", "2i", 0.1259, 0.3225, 0.7124], ["C", "2i", 0.1425, 0.0387, 0.8426], ["C", "2i", 0.1557, 0.5695, 0.151], ["C", "2i", 0.153, 0.7496, 0.5315], ["C", "2i", 0.1845, 0.3105, 0.5813], ["C", "2i", 0.1973, 0.0282, 0.7105], ["C", "2i", 0.1954, 0.5915, 0.629], ["C", "2i", 0.2099, 0.654, 0.2143], ["C", "2i", 0.2193, 0.1646, 0.58], ["C", "2i", 0.2278, 0.5622, 0.0228], ["C", "2i", 0.2544, 0.8522, 0.4561], ["C", "2i", 0.3318, 0.7283, 0.1518], ["C", "2i", 0.3425, 0.5387, 0.6475], ["C", "2i", 0.3486, 0.6373, 0.9582], ["C", "2i", 0.4002, 0.72, 0.0234], ["C", "2i", 0.3998, 0.7997, 0.4793], ["C", "2i", 0.4433, 0.6425, 0.5753], ["H", "2i", 0.0403, 0.7917, 0.5107], ["H", "2i", 0.0687, 0.1911, 0.9485], ["H", "2i", 0.1287, 0.9322, 0.9452], ["H", "2i", 0.1568, 0.6635, 0.313], ["H", "2i", 0.201, 0.4168, 0.4794], ["H", "2i", 0.1894, 0.4962, 0.9724], ["H", "2i", 0.2229, 0.914, 0.7101], ["H", "2i", 0.2184, 0.973, 0.378], ["H", "2i", 0.2626, 0.1581, 0.4765], ["H", "2i", 0.372, 0.7923, 0.2032], ["H", "2i", 0.377, 0.416, 0.721], ["H", "2i", 0.4018, 0.6306, 0.8584], ["H", "2i", 0.4437, 0.4001, 0.4065], ["H", "2i", 0.479, 0.8799, 0.4205], ["N", "2i", 0.0671, 0.2212, 0.192], ["I", "2i", 0.4144, 0.172, 0.0737]], "relaxed_in": "r²SCAN+rVV10", "before_relaxation": {"source": "a measured one from the Crystallography Open Database", "space_group": "P-1", "cell": {"a": 9.667, "b": 9.733, "c": 10.263, "alpha": 63.69, "beta": 81.39, "gamma": 80.86}, "sites": [["C", "2i", 0.0302, 0.4784, 0.2216], ["C", "2i", 0.0475, 0.3318, 0.214], ["C", "2i", 0.0919, 0.4813, 0.7104], ["C", "2i", 0.1115, 0.1921, 0.8457], ["C", "2i", 0.1254, 0.3258, 0.7143], ["C", "2i", 0.1446, 0.0475, 0.8452], ["C", "2i", 0.1533, 0.5686, 0.1514], ["C", "2i", 0.1611, 0.7435, 0.5314], ["C", "2i", 0.1752, 0.3113, 0.5856], ["C", "2i", 0.1928, 0.0355, 0.7152], ["C", "2i", 0.1989, 0.5917, 0.6297], ["C", "2i", 0.206, 0.6483, 0.2121], ["C", "2i", 0.2082, 0.1687, 0.5848], ["C", "2i", 0.2244, 0.5644, 0.0229], ["C", "2i", 0.2638, 0.8429, 0.4561], ["C", "2i", 0.3264, 0.7252, 0.148], ["C", "2i", 0.3413, 0.5423, 0.6506], ["C", "2i", 0.3445, 0.6381, 0.959], ["C", "2i", 0.3947, 0.7185, 0.0223], ["C", "2i", 0.406, 0.7928, 0.4805], ["C", "2i", 0.4418, 0.6417, 0.5796], ["H", "2i", 0.0669, 0.7782, 0.5164], ["H", "2i", 0.0805, 0.2, 0.9326], ["H", "2i", 0.1345, 0.9589, 0.9318], ["H", "2i", 0.1606, 0.651, 0.2976], ["H", "2i", 0.1863, 0.3996, 0.4989], ["H", "2i", 0.1901, 0.5114, 0.9803], ["H", "2i", 0.2147, 0.9389, 0.7153], ["H", "2i", 0.2383, 0.9431, 0.3891], ["H", "2i", 0.2405, 0.161, 0.498], ["H", "2i", 0.3599, 0.7799, 0.1894], ["H", "2i", 0.3679, 0.4406, 0.7134], ["H", "2i", 0.3912, 0.6339, 0.8746], ["H", "2i", 0.4645, 0.3922, 0.4021], ["H", "2i", 0.4749, 0.8595, 0.4314], ["N", "2i", 0.069, 0.2199, 0.1997], ["I", "2i", 0.4214, 0.1738, 0.0746]]}}, "values": {"formation_energy_eV_per_atom": 0.079, "energy_above_hull_meV_per_atom": 247, "cohesive_energy_eV_per_atom": 5.35, "band_gap_eV": 2.35, "gap_is_direct": true, "least_direct_gap_eV": 2.35, "density_g_per_cm3": 1.72, "volume_Å3_per_atom": 10.66, "magnetic_order": "none", "formation_energy_with_spin_orbit_eV_per_atom": 0.08, "band_gap_with_spin_orbit_eV": 2.33, "least_direct_gap_with_spin_orbit_eV": 2.33, "covalent_groups_of_non_metals_per_formula_unit": {"C21H14IN": 1}, "dimensions_of_bonding": 0, "is_polar": false, "nearest_neighbours_Å": {"C–H": 1.08, "C–N": 1.16, "C–C": 1.37, "C–I": 2.09}, "neighbours": {"C1, C3, C5, C7 and C11": "3 C at 1.37 to 1.48 Å", "C2": "1 N at 1.16 Å and 1 C at 1.43 Å (N–C–C 175°)", "C4, C6, C8, C9, C10, C12, C13, C14, C15, C16, C17, C18, C20 and C21": "1 H at 1.08 to 1.09 Å and 2 C at 1.39 to 1.40 Å (C–C–C 119 to 121°)", "C19": "2 C at 1.39 Å (121° apart) and 1 I at 2.09 Å", "H1, H2, H3, H4, H5, H6, H7, H8, H9, H10, H11, H12, H13 and H14": "1 C at 1.08 to 1.09 Å", "N": "1 C at 1.16 Å", "I": "1 C at 2.09 Å"}, "lowest_mixture_of_other_formulas": [{"formula": "C", "share_of_atoms": 0.5}, {"formula": "CH4", "space_group": "I-43m", "share_of_atoms": 0.338, "formation_energy_eV_per_atom": -0.258, "structure_is_from": "the Materials Project"}, {"formula": "NH4I", "space_group": "P4/nmm", "share_of_atoms": 0.162, "formation_energy_eV_per_atom": -0.499, "structure_is_from": "the Materials Project"}], "energy_above_that_mixture_meV_per_atom": 247}, "measured": ["Measured at 295 K: a = 9.667 Å, b = 9.733 Å, c = 10.263 Å, α = 63.69°, β = 81.39° and γ = 80.86° (Xiong et al., Chemical Science, 2021; COD 1563954). The relaxed volume is 7.4% smaller. In the measured cell, the relaxed fractional coordinates put every atom but H within 0.12 Å of its measured place, and every H within 0.31 Å. A measured place of H is often rough, above all where it was found with X-rays, which hardly see H and put it too near the atom that it is bonded to."], "notes_on_the_results": {"notes": ["DFT reaches this structure both by itself and after a learned potential has taken the relaxation's first steps. No distortion of lower symmetry was looked for, except any that an order of spins or orbitals brings, so the crystal may be unstable against one.", "Its volume ends 7% smaller than in the measured structure from which it began. The calculation leaves out thermal and zero-point expansion.", "The strongest bonds, judged by their lengths, form separate C₂₁H₁₄NI groups, and the shortest contact between those is H–H at 2.19 Å. Between atoms other than H it is C–C at 3.37 Å.", "No moments survive from a start with parallel spins.", "The band gap is direct, at the zone-boundary point k = (0, 0, 0.5). Here k is in the reciprocal axes of the conventional cell."]}, "run_times": {"relaxation_and_ground_state": ["The learned potential PET-MAD, first guess at the structure, which DFT may not use (74 atoms): 37 s on 4 vCPUs (Intel Xeon).", "r²SCAN+rVV10 single point, 3 runs (74 atoms): from 13 s (8 k-points) to 44 s (18 k-points, spin-polarised) on 16 vCPUs (Intel Xeon), summing to 85 s.", "r²SCAN+rVV10 relaxation, 4 runs (74 atoms): from 17 s (18 k-points, 2 steps) to 77 s (60 k-points, 2 steps) on 16 vCPUs, summing to 3.0 min.", "r²SCAN+rVV10 single point with band energies, 2 runs (74 atoms, 18 k-points): 25 s (bands at 23 k-points) and 57 s (bands at 70 k-points) on 16 vCPUs (Intel Xeon).", "r²SCAN+rVV10+SOC single point with band energies (74 atoms, 8 k-points, bands at 11 k-points): 47 s on 16 vCPUs (Intel Xeon).", "Together these used 1.8 vCPU-hours."]}}